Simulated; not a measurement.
{"formula": "K3Li2RuF9", "space_group": "P-3m1", "property": "orbital make-up of the electronic states", "method": {"name": "r²SCAN, with Löwdin's projections of the states", "program": "our DFT code", "known_error": "In our tests on 61 crystals, our DFT code and VASP agreed within 0.05 eV on a centre and 1 point on a share nine times in ten, but another choice of orbitals often changes a share by 10 to 60% of itself, and typically moves a centre by 0.1 eV, or by 0.3 for an early metal's d and 0.7 for a metal's p."}, "notes": ["Our DFT code projects the states on free atoms' orbitals, made orthogonal by Löwdin's method, and our own script averages over energy, so counts and shares are approximate.", "A shell's centre is the mean energy of the middle 80% of its filled states, over all its element's atoms, and its marks are the means around their 10% and 90% points. Its count includes its share of the bonds, so a formally empty shell has one too.", "What a shell has below the lowest energy that is counted, as in the 2s bands of N, O and F, is left out, so its count can be short.", "Energies are from the valence-band top, and states are counted down to −12 eV, or −17 for K 3p. A shell may have gaps between its marks, so its centre is a mean and needn't be a level. Weight in a distant band can pull a mark far out, and the centre too.", "The shares of the highest filled and the lowest empty state are means over any states that are degenerate with them. Those within 0.3 eV can differ, since a flatter band nearby can outweigh that state.", "The rest of the states lies in shells that aren't named, such as most elements' outer s, or in no orbital, as between the atoms. Most metals' empty p shells aren't projected on, so their neighbours' counts and shares take in part of that weight.", "The remaining notes are on the crystal's structure and ground state.", "r²SCAN can choose the wrong magnetic order, or give one to a crystal that really has none."], "caution": "The crystal's structure or ground state is in some doubt; see the notes after the results.", "values": {"filled_shells": {"K 3p": {"electrons_per_atom": 6.0, "centre_eV": -11.81, "lower_mark_eV": -11.9, "upper_mark_eV": -11.6}, "Ru 4d": {"electrons_per_atom": 5.6, "centre_eV": -4.2, "lower_mark_eV": -7.2, "upper_mark_eV": -0.3}, "F 2p": {"electrons_per_atom": 5.7, "centre_eV": -3.91, "lower_mark_eV": -6.4, "upper_mark_eV": -1.9}}, "shares_within_0.3_eV_of_the_valence_band_top_percent": {"Ru 4d": 70, "F 2p": 28, "the rest": 2}, "shares_within_0.3_eV_of_the_conduction_band_bottom_percent": {"Ru 4d": 74, "F 2p": 24, "the rest": 2}, "shares_of_the_highest_filled_state_percent": {"Ru 4d": 70, "F 2p": 29, "the rest": 2}, "shares_of_the_lowest_empty_state_percent": {"Ru 4d": 75, "F 2p": 23, "the rest": 2}, "other_spins_edge_below_the_valence_band_top_eV": 0.74, "other_spins_edge_above_the_conduction_band_bottom_eV": 1.83, "top_and_bottom_have_opposite_spins": false}, "structure": {"cell": {"a": 5.717, "c": 7.113}, "sites": [["K", "1a", 0, 0, 0], ["K", "2d", "1/3", "2/3", 0.2967], ["Li", "2d", "1/3", "2/3", 0.8848], ["Ru", "1b", 0, 0, 0.5], ["F", "3e", 0.5, 0, 0], ["F", "6i", 0.1615, 0.8385, 0.6506]], "relaxed_in": "r²SCAN", "starting_structure": "a calculated one from the Alexandria database"}, "ground_state": {"method": "r²SCAN", "program": "our DFT code", "energy_above_hull_meV_per_atom": 22, "magnetic_order": "ferromagnetic", "kind_of_order_is_decided_in_this_method": false}, "notes_on_the_results": {"notes": ["The highest energy at which K 3p holds most of the states is −11.56 eV, and the next band begins 4.10 eV above that.", "The remaining notes are on the crystal's structure and ground state.", "The magnetic order is undecided, since the lowest states are too close to rank with confidence.", "Without a U, the gap in r²SCAN of a compound with moments on an open d shell can be several times too narrow.", "The ground state leaves out spin–orbit coupling, which is strong on Ru, and can change or remove the moments, and with them the order and any gap."]}, "run_times": {"this_property": ["Our DFT code, r²SCAN single point with density of states (15 atoms, 144 k-points, 968-point k-mesh for the density of states, spin-polarised): 47 s on 16 vCPUs (Intel Xeon)."]}}